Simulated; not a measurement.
{"material": "amorphous SiO₂/largely crystalline HfO₂ with an oxide layer of 75% Y and 25% Lu", "family": "dipole layers between amorphous silica and largely crystalline hafnia", "design": {"dopant": "Y", "codopant": "Lu", "share": 25}, "added_cations_1e14_per_cm2": {"Lu": 1.81, "Y": 5.44}, "method": "Learned potentials made this structure. NEP89 quenched the two films, and PET-MAD relaxed them, and then, with every mass set to 25 u, melted the middle of the stack at 5000 K, held it at 3200 K for 4.5 ps, cooled it to 1400 K in 9 ps and then to 100 K, and relaxed it. r²SCAN at 500 eV (PAW, Γ point, dipole correction) then relaxed it for up to 12 steps, towards 0.12 eV/Å. Atoms tagged 0 stayed where the potentials put them, and those tagged 2 moved as one body. The undoped stacks' and crystalline oxides' values were calculated beforehand in the DFT code, with the same PAW files. A threshold shift is the vacuum step of a blank, which is the same stack with a layer of HfO₂, less this stack's.", "check_against_measurements": "This method missed its check: for six elements, differences between mean shifts were 0.32 V off, where 0.25 was allowed and predicting no change gives 0.44. That supports a large change's direction, and not its size. The other quantities are unchecked. No measured shift was compared for Lu. Measured with Y alone, in other stacks: −0.14 V for 0.1 nm of its oxide, and −0.22 V for 0.7 nm (Zheng et al., IEEE Transactions on Electron Devices, 2022).", "limits": "There is no silicon channel, gate metal or fixed charge, and the layer was put at the interface by hand. The potentials have no explicit long-range electrostatics. PET-MAD's energies favour large dipoles more than r²SCAN's do, so it probably exaggerates differences between layers. The slab's free faces can set its gap. The melt's height is fixed by an assumed volume for each oxide, which the added thickness mostly repeats.", "note": "This is one small glass. Its step scatters from glass to glass by 0.6 to 1.2 V, depending on the layer, so only the mean of many is a prediction. A state's shares are as the DFT code divides it among the atoms, and another division would give other shares.", "zero_of_the_shifts": "The blank only adds HfO₂ to HfO₂, which should shift nothing, yet its vacuum step lies 0.26 ± 0.05 V from that of the stack with no layer, for an unknown cause. So the zero of these shifts is unsure by about that much, and those from the blank were mostly more negative than the measured ones.", "threshold_shift_of_all_cells_V": {"mean": -0.288, "standard_error": 0.077, "cells": 128, "mean_from_the_stack_with_no_layer": -0.024}, "r2SCAN": {"vacuum_step_hafnia_less_silica_eV": -1.846, "slab_gap_eV": 3.556, "highest_filled_state_shares": {"Si": 0.02, "O": 0.95, "Hf": 0.0, "Y": 0.03, "Lu": 0.0}, "lowest_empty_state_shares": {"Si": 0.0, "O": 0.39, "Hf": 0.61, "Y": 0.0, "Lu": 0.0}, "threshold_shift_V": 0.442, "largest_force_left_eV_per_angstrom": 0.088, "dopants": {"Lu": {"effective_coordination_number": 4.12, "oxygen_bond_angstrom": 2.159, "share_of_its_oxygens_on_Si": 0.89, "share_of_its_oxygens_on_Hf": 0.22}, "Y": {"effective_coordination_number": 5.17, "oxygen_bond_angstrom": 2.262, "share_of_its_oxygens_on_Si": 0.42, "share_of_its_oxygens_on_Hf": 0.54}}, "Si_O_Si_bridges": 41, "oxygens_on_one_Si": 14, "O_O_bonds": 0}, "structure_from_the_learned_potentials": {"cell_angstrom": [10.5, 10.5, 29.0], "elements": "Si O Si O O Si Si O Si O O O O Si O Si O O O O Si O Si O O Si Si Si O O O O Si O O Si O O O Si O O O Si O Si O O O O O O O Si Si O O O O O O O Si Si Si O Si O O Si O O O Hf O O O Hf Hf O Hf O O O O O O O O O O Hf O O O Hf O O O Hf O O O O O Hf O O O Hf O Hf O Hf Hf O Hf O O O O O Hf Hf O Hf Hf O O O Hf O Hf Hf O O Hf O O O Hf O Hf Hf O O O O O O Y Y O Y O Y O O Y Lu O O Lu Y", "tags": "00001100011011111111101000011110101011010100110101001100111000000000110012211121221212212221111111212211222122122122121112221111221221122122211111111111111111111111", "positions_angstrom": [[4.75, 7.036, 8.551], [2.42, 5.132, 5.805], [0.911, 1.338, 6.07], [9.968, 1.146, 5.301], [7.88, 9.219, 10.002], [7.393, 5.742, 9.231], [4.015, 5.354, 6.182], [6.361, 6.863, 8.761], [9.177, 10.267, 5.734], [5.996, 1.102, 16.47], [4.729, 0.425, 12.038], [8.077, 5.046, 7.903], [7.446, 1.924, 14.576], [2.98, 8.062, 13.56], [6.568, 4.72, 10.138], [8.484, 9.668, 13.006], [0.518, 1.994, 12.595], [8.486, 6.564, 10.155], [4.542, 0.937, 9.401], [2.343, 8.151, 9.463], [1.532, 4.795, 9.321], [4.184, 5.686, 7.791], [3.03, 7.17, 10.584], [8.884, 2.545, 8.015], [4.571, 6.675, 5.394], [6.017, 2.934, 6.157], [1.333, 4.062, 6.398], [4.27, 1.498, 10.924], [9.547, 10.256, 14.097], [6.852, 7.494, 16.512], [2.579, 5.622, 10.34], [9.097, 10.41, 7.374], [6.242, 2.447, 15.514], [2.568, 8.235, 5.413], [2.657, 1.751, 11.086], [8.727, 3.839, 7.042], [9.047, 8.402, 12.119], [7.061, 1.191, 9.629], [7.56, 3.459, 5.953], [8.923, 8.07, 10.497], [10.188, 4.301, 6.405], [8.175, 0.42, 11.976], [1.618, 2.688, 5.564], [0.97, 7.788, 8.766], [0.732, 6.122, 8.78], [8.142, 0.279, 10.356], [4.386, 8.223, 7.49], [7.61, 3.4, 12.047], [6.209, 0.022, 7.409], [9.604, 0.762, 9.812], [0.701, 8.116, 7.231], [10.209, 9.089, 5.213], [0.938, 3.684, 10.382], [1.606, 2.861, 11.674], [6.171, 10.5, 5.779], [0.667, 1.459, 7.669], [10.33, 8.381, 9.755], [5.075, 2.876, 11.151], [4.533, 7.251, 10.113], [5.818, 1.536, 5.318], [7.659, 10.104, 5.203], [1.819, 3.884, 7.92], [4.148, 8.184, 5.868], [5.887, 1.155, 8.519], [1.2, 8.951, 5.927], [4.926, 4.071, 5.765], [9.696, 1.158, 8.26], [5.078, 9.391, 5.278], [7.163, 9.425, 13.909], [6.201, 4.009, 11.57], [1.77, 10.483, 5.939], [5.759, 2.565, 7.728], [2.222, 0.627, 20.239], [4.307, 2.431, 23.372], [0.307, 9.434, 21.784], [5.081, 2.765, 18.69], [4.893, 2.423, 14.582], [3.35, 9.411, 19.668], [6.973, 7.68, 22.27], [7.877, 5.655, 18.119], [4.31, 5.929, 23.371], [3.164, 0.681, 23.794], [7.38, 7.564, 20.057], [5.606, 7.679, 23.742], [9.908, 7.487, 19.293], [0.309, 5.933, 21.784], [5.558, 9.433, 21.786], [7.35, 4.224, 20.208], [0.354, 4.18, 23.739], [8.083, 2.43, 21.981], [8.086, 5.931, 21.979], [1.163, 4.04, 17.302], [2.095, 7.606, 20.082], [2.991, 6.554, 14.106], [2.043, 4.442, 15.654], [3.587, 6.025, 19.867], [7.145, 9.572, 18.182], [7.491, 0.779, 20.197], [8.414, 4.181, 23.792], [6.43, 4.179, 18.318], [5.555, 2.432, 21.785], [3.165, 7.682, 23.793], [10.082, 1.014, 19.434], [0.017, 5.76, 17.073], [0.304, 2.43, 21.781], [9.559, 2.43, 23.368], [3.163, 4.181, 23.797], [1.927, 9.43, 18.188], [5.605, 4.18, 23.741], [9.562, 9.43, 23.372], [1.856, 0.347, 15.9], [9.558, 5.93, 23.369], [0.357, 0.682, 23.741], [6.298, 0.937, 18.487], [1.722, 4.181, 22.268], [2.835, 9.432, 21.982], [0.689, 0.826, 17.709], [5.558, 5.93, 21.784], [1.849, 7.624, 16.354], [9.816, 9.857, 17.44], [9.95, 4.205, 19.537], [8.416, 0.683, 23.796], [4.309, 9.431, 23.371], [6.972, 0.681, 22.27], [5.155, 5.755, 18.548], [8.823, 5.876, 19.85], [2.968, 9.197, 16.304], [4.632, 0.465, 19.51], [2.832, 2.432, 21.983], [2.836, 5.93, 21.982], [3.424, 2.255, 19.786], [5.605, 0.682, 23.743], [1.722, 0.68, 22.267], [1.065, 7.278, 18.186], [2.233, 5.663, 18.409], [8.084, 9.431, 21.988], [1.724, 7.681, 22.268], [3.07, 4.146, 20.364], [8.415, 7.678, 23.796], [0.356, 7.682, 23.74], [6.971, 4.181, 22.268], [4.608, 7.837, 19.904], [6.093, 7.736, 18.359], [8.914, 2.522, 19.914], [2.308, 3.879, 12.681], [9.394, 7.498, 15.315], [7.716, 2.48, 18.287], [5.498, 4.9, 12.719], [3.024, 7.965, 11.96], [2.161, 2.434, 18.267], [8.925, 9.524, 19.607], [9.02, 2.919, 13.426], [9.549, 4.757, 14.46], [8.28, 9.161, 15.996], [4.432, 8.944, 17.636], [3.819, 4.422, 13.987], [0.015, 2.444, 16.81], [6.494, 3.917, 16.232], [0.757, 6.248, 14.873], [5.49, 0.286, 13.88], [1.556, 8.768, 13.893], [4.015, 9.1, 14.412], [1.014, 0.282, 13.94], [8.27, 5.796, 15.927]]}, "structure_after_r2SCAN": {"cell_angstrom": [10.5, 10.5, 29.0], "elements": "Si O Si O O Si Si O Si O O O O Si O Si O O O O Si O Si O O Si Si Si O O O O Si O O Si O O O Si O O O Si O Si O O O O O O O Si Si O O O O O O O Si Si Si O Si O O Si O O O Hf O O O Hf Hf O Hf O O O O O O O O O O Hf O O O Hf O O O Hf O O O O O Hf O O O Hf O Hf O Hf Hf O Hf O O O O O Hf Hf O Hf Hf O O O Hf O Hf Hf O O Hf O O O Hf O Hf Hf O O O O O O Y Y O Y O Y O O Y Lu O O Lu Y", "tags": "00001100011011111111101000011110101011010100110101001100111000000000110012211121221212212221111111212211222122122122121112221111221221122122211111111111111111111111", "positions_angstrom": [[4.75, 7.036, 8.551], [2.42, 5.132, 5.805], [0.911, 1.338, 6.07], [9.968, 1.146, 5.301], [7.874, 9.174, 9.958], [7.368, 5.714, 9.227], [4.015, 5.354, 6.182], [6.361, 6.863, 8.761], [9.177, 10.267, 5.734], [5.77, 0.705, 16.296], [4.568, 0.302, 11.956], [8.077, 5.046, 7.903], [7.15, 1.584, 14.377], [2.882, 7.786, 13.52], [6.525, 4.704, 10.143], [8.436, 9.536, 12.957], [0.454, 1.797, 12.487], [8.486, 6.518, 10.135], [4.513, 0.885, 9.337], [2.364, 8.098, 9.432], [1.476, 4.758, 9.31], [4.184, 5.686, 7.791], [3.003, 7.073, 10.538], [8.884, 2.545, 8.015], [4.571, 6.675, 5.394], [6.017, 2.934, 6.157], [1.333, 4.062, 6.398], [4.191, 1.42, 10.852], [9.475, 10.11, 14.072], [6.675, 7.037, 16.375], [2.569, 5.527, 10.309], [9.097, 10.41, 7.374], [5.987, 2.079, 15.374], [2.568, 8.235, 5.413], [2.593, 1.737, 10.966], [8.727, 3.839, 7.042], [9.065, 8.324, 12.064], [7.04, 1.163, 9.648], [7.56, 3.459, 5.953], [8.921, 8.026, 10.445], [10.188, 4.301, 6.405], [8.141, 0.32, 11.958], [1.618, 2.688, 5.564], [0.97, 7.788, 8.766], [0.708, 6.117, 8.798], [8.13, 0.231, 10.324], [4.386, 8.223, 7.49], [7.564, 3.24, 11.944], [6.209, 0.022, 7.409], [9.588, 0.745, 9.811], [0.701, 8.116, 7.231], [10.209, 9.089, 5.213], [0.833, 3.641, 10.34], [1.49, 2.757, 11.6], [6.171, 10.5, 5.779], [0.667, 1.459, 7.669], [10.337, 8.384, 9.751], [5.026, 2.779, 11.093], [4.52, 7.199, 10.126], [5.818, 1.536, 5.318], [7.659, 10.104, 5.203], [1.819, 3.884, 7.92], [4.148, 8.184, 5.868], [5.887, 1.155, 8.519], [1.2, 8.951, 5.927], [4.926, 4.071, 5.765], [9.696, 1.158, 8.26], [5.078, 9.391, 5.278], [7.102, 9.171, 13.788], [6.16, 3.893, 11.525], [1.77, 10.483, 5.939], [5.759, 2.565, 7.728], [1.99, 0.15, 20.084], [4.059, 1.949, 23.218], [0.058, 8.953, 21.629], [4.856, 2.3, 18.545], [4.618, 2.083, 14.48], [3.127, 8.931, 19.529], [6.725, 7.199, 22.115], [7.65, 5.184, 17.98], [4.061, 5.448, 23.217], [2.916, 0.2, 23.64], [7.136, 7.098, 19.91], [5.358, 7.198, 23.587], [9.666, 7.013, 19.151], [0.061, 5.451, 21.629], [5.309, 8.952, 21.631], [7.1, 3.747, 20.064], [0.106, 3.699, 23.584], [7.835, 1.949, 21.826], [7.837, 5.45, 21.824], [0.949, 3.584, 17.148], [1.863, 7.132, 19.937], [2.867, 6.268, 14.019], [1.899, 4.033, 15.552], [3.362, 5.552, 19.718], [6.927, 9.117, 18.01], [7.228, 0.314, 20.041], [8.165, 3.7, 23.637], [6.194, 3.728, 18.172], [5.306, 1.951, 21.631], [2.917, 7.2, 23.639], [9.832, 0.547, 19.314], [-0.203, 5.293, 16.937], [0.056, 1.948, 21.626], [9.31, 1.948, 23.214], [2.914, 3.7, 23.642], [1.704, 8.968, 18.052], [5.356, 3.698, 23.587], [9.313, 8.949, 23.218], [1.729, 0.002, 15.866], [9.31, 5.448, 23.214], [0.109, 0.201, 23.586], [6.063, 0.476, 18.313], [1.474, 3.7, 22.113], [2.587, 8.95, 21.827], [0.483, 0.38, 17.619], [5.309, 5.449, 21.63], [1.622, 7.154, 16.245], [9.622, 9.385, 17.326], [9.696, 3.732, 19.411], [8.167, 0.202, 23.642], [4.061, 8.95, 23.216], [6.724, 0.2, 22.116], [4.92, 5.3, 18.387], [8.578, 5.409, 19.708], [2.71, 8.759, 16.18], [4.398, -0.014, 19.328], [2.584, 1.95, 21.828], [2.588, 5.449, 21.827], [3.209, 1.781, 19.647], [5.357, 0.201, 23.588], [1.473, 0.199, 22.112], [0.832, 6.801, 18.05], [1.99, 5.176, 18.29], [7.836, 8.95, 21.833], [1.476, 7.2, 22.113], [2.894, 3.671, 20.236], [8.167, 7.197, 23.641], [0.108, 7.201, 23.585], [6.723, 3.7, 22.113], [4.381, 7.363, 19.777], [5.855, 7.276, 18.196], [8.655, 2.053, 19.766], [2.125, 3.784, 12.647], [9.244, 7.065, 15.164], [7.483, 2.019, 18.124], [5.459, 4.706, 12.736], [2.861, 7.818, 11.929], [1.921, 2.004, 18.168], [8.687, 9.052, 19.456], [8.86, 2.506, 13.319], [9.425, 4.295, 14.391], [8.101, 8.699, 15.876], [4.198, 8.441, 17.489], [3.731, 4.155, 13.918], [-0.188, 1.97, 16.668], [6.256, 3.525, 16.102], [0.605, 5.777, 14.722], [5.346, -0.039, 13.778], [1.513, 8.551, 13.969], [3.952, 8.771, 14.357], [0.965, 0.088, 13.885], [8.118, 5.359, 15.796]]}, "run_times": ["melt and quench of 2 cells with the learned potential PET-MAD, 64 runs (164 atoms): 2,551 to 5,134 s each on 4 vCPUs (AMD EPYC, Intel Xeon).", "r²SCAN relaxation, 128 runs (164 atoms): 140 to 786 s each on 16 vCPUs (AMD EPYC, Intel Xeon).", "HSE06 single point, 4 runs (164 atoms): 558 to 772 s each on 16 vCPUs (AMD EPYC)."]}